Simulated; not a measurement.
{"property": "capture of carriers at a defect's level", "host": "monoclinic HfO₂", "formula": "HfO2", "space_group": "P2_1/c", "defect": "Si on a site of Hf next to W on a site of Hf", "symbol": "Si_Hf–W_Hf", "level": "(-2/-3)", "method": "Every value is calculated by DFT, and not measured, in our plane-wave PAW DFT code. Each is under its method's name: the screened hybrid HSE06; DD-r²SCAN, which is r²SCAN with a share of 1/ε∞ = 0.22 of unscreened exact exchange; the middle-range hybrid HISS; or plain r²SCAN, whose gap is too narrow. The cell has 144 sites, on r²SCAN's lattice, with one mean-value k-point and smooth cutoffs centred on 510 eV (HSE06 and HISS) and 540 eV (DD-r²SCAN and r²SCAN). Each charge's start came from a search of many sites, shapes and spins in r²SCAN and HSE06, on an earlier build. HSE06 relaxed those starts. To find two states that a downhill path joins, one charge's structure is then given the other charge and relaxed. Each method relaxed both states at those spins, and followed each along the line through the minima, with closed shells kept unpolarised. Lower electronic states were searched for at both minima's structures, and not at the other points. The points take a looser SCF tolerance than the default, which moved a test's energy by under 0.2 meV. Where the carrier leaves its orbital on the defect, the difference of the two curves is extended as a straight line. Levels have Kumagai and Oba's correction (Phys. Rev. B 89, 195205), and count from that method's own band edges. The ions beyond the cell are added, as a second vibration that a point charge displaces, to the relaxation energies, Huang–Rhys factors, light, barriers and cross-sections. Cross-sections follow Alkauskas, Yan and Van de Walle (Phys. Rev. B 90, 075202), on each method's anharmonic curves. All take HSE06's electron–phonon coupling with the bands within 26 meV of the edge, uncorrected for the cell's charge, and a point charge's Sommerfeld factor at HSE06's harmonic mean mass. That analysis is by our own code. There is no spin–orbit coupling, dispersion term, vibrational entropy or narrowing of the gap by vibrations.", "lab_check": {"result": "This kind missed most of the marks that were set before it was compared with measurements. Only its levels passed. The figures are HSE06's, mostly for Si, Ge and GaN, and no gate oxide or silicon nitride was checked.", "levels": "Passed in HSE06 and DD-r²SCAN, and missed in the other two. 55 of 57 were found, and missed by 0.13 eV on average (10% of the gap), and by up to 0.67. DD-r²SCAN's missed by 0.13, HISS's by 0.18 and r²SCAN's by 0.28. Differences within a host missed by 0.14 eV, which is 90% of their mean size, though those over 0.2 eV had the right sign in 93% of pairs. The only three in oxides (Ga₂O₃ and ZnO) were all about 0.4 eV too shallow (34 to 71% of their depth). HSE06's gaps of GaN and AlN are 8% too narrow, and the other hybrids' 5 to 16% too wide. Oxides' gaps may be further off.", "relaxation_energies": "Missed. 20 were too large by 0.17 eV on average (53% of the measured mean), as an offset and not a factor, and the other hybrids' were larger still. In GaN about 0.07 eV of that comes from how the measured ones are defined. Changes within a host were good to 28%, and those over 0.1 eV had the right sign in 96% of pairs. Ten phonon energies were 37% too low, largely as they leave out the ions beyond the cell.", "light": "Missed. All 16 energies were too low, by 0.45 eV on average (17%; DD-r²SCAN's missed by 12% and HISS's by 11%) and by up to 1.3 in ZnO, though changes over 0.2 eV within a host all had the right sign. Ten widths in GaN were within 11% on average, but their order was unreliable.", "cross_sections": "Missed badly. 30 of 44 got a value. The 16 that release under three times their relaxation energy were off by a median factor of 10, and by up to 10⁵. The other 14 were off by a median factor of about 6,000, and by up to 10¹⁰ or more, nearly all too low, as were all 7 at attractive centres.", "barriers": "Missed. The cross-sections' own had a value for only 11, which missed by 0.02 eV on average, or as much as their size. Of the 16 classical barriers on the curves, 8 were under 0.1 eV, and the rest were 0.12 to 2.3 eV. So a high barrier or a small cross-section here doesn't show that the real capture is slow."}, "known_error": "A random sample, of 69 levels of 25 defects, was repeated in HSE06 in a cell about twice as large, at one k-point. In gaps over 2 eV the levels moved by 0.3% of the gap on average, the relaxation energies by 1.5% of their mean and the barriers by 5% of theirs. In narrower gaps those were 1.3%, 7% and 27%, the last mostly in a few cases. Cross-sections typically moved under twofold, but at worst by over 10⁵ (in Ge). By the later, fuller set of those repeats, about one in nine distances between the minima, and one in seven Huang–Rhys factors, moved by 10% or more. Searching 26 crossings in all coordinates changed their barriers by about 20% of their mean, and lowered 5 by over 0.1 eV. In a small cell, VASP's HSE06 repeated 172 sums of the two relaxation energies to 0.3% of their mean in the wider gaps, and to 0.5% in the narrower. In one more it ended in another electronic state, and was 55% higher. A barrier that rests on an extended curve is rough. Searching 61 defects again, with three times the random moves, found a lower state at 7 of their 183 stable charges (4%).", "definitions": "Q is the mass-weighted distance along the straight line from the higher charge's minimum (x = 0) to the lower's (x = 1). A charge's relaxation energy is its energy at the other's structure above its own minimum. Its phonon energy is from the cell's curvature along Q about that minimum, and its Huang–Rhys factor counts the phonons in its relaxation. A barrier on the curves is the least classical energy at which the two states meet, with the carrier at its band's edge. Tunnelling or a crossing off the line can make a real activation energy far lower, and a repulsive centre's field adds to it. Marcus's is (released − λ)²/4λ, for the mean relaxation energy λ, where the two are within twofold. A capture is inverted if it releases more than the final charge's relaxation energy. Light's energies are vertical ones, between the level and that band's edge. They're given where they lie in the gap and both charges keep the carrier on the defect, and don't show that it glows. A width is at half height, for a Gaussian. It takes one vibration along the line for all those in the cell, and so is narrower than they would give wherever soft and stiff ones both take part. A cross-section is for direct capture by many phonons alone, into one final structure, and is the coefficient over √(3kT/m), with the density-of-states mass. It leaves out capture through excited or hydrogen-like states, other vibrations, Auger capture and light, so a real one can be far larger. The carrier is taken to be in its band, though many oxides trap holes by themselves. A host's atom between the sites, with an empty site beside it, has sometimes just swung aside by about 1 Å, with its bonds whole. A small v is a vacancy.", "notes_with_values_in_HSE06_unless_they_name_another_method": ["In this host HSE06 traps a hole with no defect, about 0.11 eV from its band's edge. So a defect binds one only by as much as its level is deeper than that.", "Some of these results are doubtful; see the notes after them."], "band_gap_eV": {"HSE06": 5.72, "DD-r²SCAN": 6.58, "HISS": 6.58, "r²SCAN": 4.59}, "level_above_valence_band_eV": {"HSE06": 5.45, "DD-r²SCAN": 5.95, "HISS": 6.14, "r²SCAN": 4.62}, "distance_between_the_minima_u½Å": {"HSE06": 1.83, "DD-r²SCAN": 1.77, "HISS": 1.57, "r²SCAN": 1.92}, "longest_move_of_an_atom_Å": {"HSE06": 0.17, "DD-r²SCAN": 0.17, "HISS": 0.15, "r²SCAN": 0.17}, "part_of_each_relaxation_energy_from_ions_beyond_the_cell_eV": 0.28, "states": [{"charge": -2, "net_spin_μB": 2, "structure_in_HSE06": "One W lies on a 7-fold site of Hf, with 7 O at 2.02 to 2.18 Å. One Si lies 0.50 Å from a 7-fold site of Hf, with 3 O at 1.76 to 1.84 Å. Those two atoms are 2.95 Å apart.", "relaxation_energy_eV": {"HSE06": 0.82, "DD-r²SCAN": 0.86, "HISS": 0.88, "r²SCAN": 0.73}, "phonon_energy_meV": {"HSE06": 37, "DD-r²SCAN": 40, "HISS": 46, "r²SCAN": 32}, "Huang_Rhys_factor": {"HSE06": 18.0, "DD-r²SCAN": 18.0, "HISS": 16.0, "r²SCAN": 17.0}}, {"charge": -3, "net_spin_μB": 1, "structure_in_HSE06": "One W lies on a 7-fold site of Hf, with 7 O at 2.01 to 2.23 Å. One Si lies 0.53 Å from a 7-fold site of Hf, with 3 O at 1.77 to 1.80 Å. Those two atoms are 2.95 Å apart.", "relaxation_is_a_rough_one_from_an_extended_curve_in": "r²SCAN", "relaxation_energy_eV": {"HSE06": 0.72, "DD-r²SCAN": 0.76, "HISS": 0.82, "r²SCAN": 0.6}, "phonon_energy_meV": {"HSE06": 34, "DD-r²SCAN": 37, "HISS": 43, "r²SCAN": 28}, "Huang_Rhys_factor": {"HSE06": 16.0, "DD-r²SCAN": 17.0, "HISS": 16.0, "r²SCAN": 15.0}}], "electron_capture": {"reaction": "Si_Hf–W_Hf(-2) + e⁻ → Si_Hf–W_Hf(-3)", "centre": "repulsive", "energy_released_eV": {"HSE06": 0.27, "DD-r²SCAN": 0.63, "HISS": 0.44, "r²SCAN": -0.04}, "barrier_on_the_curves_eV": {"HSE06": 0.08, "DD-r²SCAN": 0.01, "HISS": 0.05}, "Marcus's_barrier_eV": {"HSE06": 0.08, "DD-r²SCAN": 0.01, "HISS": 0.05, "r²SCAN": 0.19}, "absorbed_light_that_frees_the_carrier_eV": {"HSE06": 1.09, "DD-r²SCAN": 1.49, "HISS": 1.32, "r²SCAN": 0.69}, "direct_multiphonon_cross_section_at_300_K_cm²": {"HSE06": 7.8e-19, "DD-r²SCAN": 9.9e-18, "HISS": 1.6e-18, "r²SCAN": 8.2e-21}, "its_range_among_the_hybrids_in_decades": 1.1, "in_HSE06": {"coupling_eV_per_u½Å": 0.089, "coupling_taken_at": "Si_Hf–W_Hf(-3)", "Sommerfeld_factor_at_300_K": 0.00016, "coefficient_at_300_K_cm³_per_s": 7.3e-12, "cross_section_cm²": {"150 K": 3e-20, "450 K": 4e-18}, "its_activation_energy_near_300_K_eV": 0.11}}, "hole_capture": {"reaction": "Si_Hf–W_Hf(-3) + h⁺ → Si_Hf–W_Hf(-2)", "centre": "attractive", "energy_released_eV": {"HSE06": 5.45, "DD-r²SCAN": 5.95, "HISS": 6.14, "r²SCAN": 4.62}, "barrier_rests_on_an_extended_curve_in": "HSE06, DD-r²SCAN, HISS and r²SCAN", "barrier_on_the_curves_eV": {"HSE06": "over 2.5", "DD-r²SCAN": "over 2.5", "HISS": "over 2.5", "r²SCAN": "over 2.5"}, "Marcus's_barrier_eV": {"HSE06": "over 2.5", "DD-r²SCAN": "over 2.5", "HISS": "over 2.5", "r²SCAN": "over 2.5"}, "emitted_light_eV": {"HSE06": 4.63, "DD-r²SCAN": 5.09, "HISS": 5.26, "r²SCAN": 3.89}, "its_width_at_0_K_eV": {"HSE06": 0.49, "DD-r²SCAN": 0.51, "HISS": 0.53, "r²SCAN": 0.46}, "doubts_on_the_cross_section": "In HSE06 the capture releases over three times its relaxation energy, where one vibration gives far too little, and other routes usually take over. An attractive centre often captures much faster through its hydrogen-like states.", "direct_multiphonon_cross_section_at_300_K_cm²": {"HSE06": "under 1e-24", "DD-r²SCAN": "under 1e-24", "HISS": "under 1e-24", "r²SCAN": "under 1e-24"}, "in_HSE06": {"coupling_eV_per_u½Å": 0.005, "coupling_taken_at": "Si_Hf–W_Hf(-2)", "Sommerfeld_factor_at_300_K": 45.0}}, "agreement_between_methods": {"the_level_lies": {"in the gap's upper half": "HSE06, DD-r²SCAN and HISS", "outside the gap": "r²SCAN"}, "the_lower_barrier_on_the_curves_is": {"the electron's": "HSE06, DD-r²SCAN, HISS and r²SCAN"}, "the_electron's_capture_is": {"not inverted": "HSE06, DD-r²SCAN, HISS and r²SCAN"}, "the_hole's_capture_is": {"inverted": "HSE06, DD-r²SCAN, HISS and r²SCAN"}, "range_of_λ_among_the_hybrids_as_percent_of_its_mean": 10}, "atoms_in_HSE06": {"orbital_that_takes_the_carrier": "By Löwdin's projections at x = 0.5 and one k-point, which can make like atoms differ, it has 68% on W1 (mostly d), and 2% on the half of the atoms that is furthest from the defect.", "bonds_and_near_distances_that_change_most_Å_from_-2_to_-3": ["O6–Hf1 2.212 → 2.117", "O6–W1 2.135 → 2.227", "O3–W1 2.044 → 2.129", "O4–W1 2.066 → 2.128", "O5–W1 2.121 → 2.174", "Hf2–O4 2.069 → 2.023"], "columns": "atom | place at x = 0, in Å from the defect's middle | move to x = 1, in Å | moments at x = 0 and 1, in μB | Bader charges likewise", "nearest_atoms": ["W1 | 1.04 -0.27 1.01 | 0.06 -0.04 -0.02 | 1.51 0.79 | 2.47 2.06", "Si1 | -1.04 0.27 -1.01 | 0.03 0.00 0.02 | 0.01 0.01 | 1.84 1.84", "O1 | -0.27 1.62 -1.84 | -0.01 0.02 0.01 | 0.00 0.00 | -1.52 -1.52", "O2 | 0.38 -0.81 -0.82 | 0.06 0.04 -0.04 | 0.04 0.03 | -1.45 -1.46", "O3 | -0.64 0.86 0.68 | -0.02 0.00 -0.01 | 0.04 0.01 | -1.45 -1.47", "O4 | -0.21 -1.76 1.72 | -0.03 -0.03 0.03 | 0.07 0.03 | -1.33 -1.34", "O5 | 1.60 1.18 2.45 | 0.00 0.01 0.02 | 0.05 0.03 | -1.38 -1.39", "O6 | 2.59 -1.40 0.06 | 0.15 -0.04 -0.09 | 0.04 0.01 | -1.37 -1.39", "O7 | 2.08 -1.29 2.61 | 0.03 -0.03 0.04 | 0.03 0.02 | -1.38 -1.39", "O8 | 2.06 1.27 -0.14 | 0.01 0.04 -0.01 | 0.03 0.01 | -1.38 -1.39", "O9 | -3.26 1.42 0.03 | -0.01 -0.01 -0.01 | 0.00 0.00 | -1.38 -1.38", "O10 | -2.77 -1.56 0.14 | -0.01 -0.01 0.01 | 0.00 0.00 | -1.36 -1.36", "O11 | -2.29 -1.48 -2.76 | -0.01 0.00 0.00 | 0.00 0.00 | -1.35 -1.35", "Hf1 | 3.61 0.14 -1.15 | -0.02 0.00 0.01 | 0.01 0.00 | 2.76 2.75", "Hf2 | -1.94 -2.87 1.45 | 0.01 0.01 0.01 | 0.01 0.01 | 2.75 2.73"]}, "curves_in_HSE06": {"columns": "x | Q in u½Å | the cell's energy in eV above its own minimum, of Si_Hf–W_Hf(-2) | of Si_Hf–W_Hf(-3). Brackets mark a point that the curve leaves out, as one charge's electrons are changing their state there or before it, and a dash one that wasn't obtained.", "points": ["-2.12 | -3.89 | 2.601 | –", "-1.56 | -2.87 | 1.404 | –", "-1.03 | -1.89 | 0.605 | –", "-0.51 | -0.93 | 0.143 | (0.867)", "0.00 | 0.00 | 0.000 | 0.436", "0.25 | 0.46 | 0.034 | 0.250", "0.50 | 0.92 | 0.136 | 0.113", "0.75 | 1.38 | 0.304 | 0.028", "1.00 | 1.83 | 0.536 | 0.000", "1.56 | 2.85 | 1.269 | 0.144", "2.13 | 3.91 | (2.145) | 0.602", "2.72 | 4.99 | – | 1.396", "3.36 | 6.16 | – | 2.582"]}, "host_crystal": {"primitive_cell_Å": ["5.1136 0.0000 -0.0068", "0.0000 5.1816 0.0000", "-0.8647 0.0000 5.2237"], "supercell_matrix": [[-1, 2, -1], [1, 2, 1], [2, -1, -1]], "nearest_image_Å": 12.4, "means_over_directions_in_r²SCAN": {"optical_permittivity": 4.55, "static_permittivity": 17.6, "mean_longitudinal_optical_phonon_meV": 83}, "masses_of_one_band_and_valley_in_HSE06": {"electron": {"density_of_states": 1.6, "harmonic_mean": 1.3}, "hole": {"density_of_states": 3.1, "harmonic_mean": 2.7}}}, "notes_on_the_results": {"notes_with_values_in_HSE06_unless_they_name_another_method": ["This Si_Hf–W_Hf(-2) lies 0.11 eV above the lowest that was found at that charge, and so is metastable. The level between the two charges' lowest states is at 5.55 eV from the valence band's edge.", "In the search for starts this pair at -3 lay above its separated parts at every Fermi level, so there it isn't bound, and would last only while they can't move.", "In r²SCAN the level lies outside the gap, so one of the two charges would give up its carrier to a band."]}, "run_times": ["HSE06 relaxation and search for lower electronic states in our DFT code, 4 runs (144 atoms): 42 to 115 s each on one H100.", "HSE06 in our DFT code: both charges' relaxations, the points of both curves, and the searches for lower electronic states (144 atoms): 310 s on one H100.", "HSE06 relaxation of the perfect supercell, and band edges in the primitive cell, in our DFT code (144 atoms): 19 s on one H200.", "HSE06 electron–phonon couplings with the band edges in our DFT code (144 atoms): 232 s on one H100.", "DD-r²SCAN in our DFT code: both charges' relaxations, the points of both curves, and the searches for lower electronic states (144 atoms): 538 s on one H100.", "DD-r²SCAN relaxation of the perfect supercell, and band edges in the primitive cell, in our DFT code (144 atoms): 17 s on one H200.", "HISS in our DFT code: both charges' relaxations, the points of both curves, and the searches for lower electronic states (144 atoms): 462 s on one H100.", "HISS relaxation of the perfect supercell, and band edges in the primitive cell, in our DFT code (144 atoms): 49 s on one H200.", "r²SCAN in our DFT code: both charges' relaxations, the points of both curves, and the searches for lower electronic states (144 atoms): 1,581 s on 32 vCPUs (AMD EPYC 9755).", "r²SCAN relaxation of the perfect supercell, and band edges in the primitive cell, in our DFT code (144 atoms): 20 s on 32 vCPUs (AMD EPYC)."]}